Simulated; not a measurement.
{"formula": "MgHfSn2", "space_group": "R-3m", "property": "orbital make-up of the electronic states", "method": {"name": "r²SCAN, with Löwdin's projections of the states", "program": "our DFT code", "known_error": "In our tests on 61 crystals, our DFT code and VASP agreed within 0.05 eV on a centre and 1 point on a share nine times in ten, but another choice of orbitals often changes a share by 10 to 60% of itself, and typically moves a centre by 0.1 eV, or by 0.3 for an early metal's d and 0.7 for a metal's p."}, "notes": ["Our DFT code projects the states on free atoms' orbitals, made orthogonal by Löwdin's method, and our own script averages over energy, so counts and shares are approximate.", "A shell's centre is the mean energy of the middle 80% of its filled states, over all its element's atoms, and its marks are the means around their 10% and 90% points. Its count includes its share of the bonds, so a formally empty shell has one too.", "Energies are from the Fermi level, and states are counted down to −17 eV. A shell may have gaps between its marks, so its centre is a mean and needn't be a level. Weight in a distant band can pull a mark far out, and the centre too.", "Densities of states are of both spins, and are converged to about 5%, except beside narrow peaks and in dips. Those at the Fermi level are averaged over about 0.1 eV, so beside a steep edge they take in its tail.", "The rest of the states lies in shells that aren't named, such as most elements' outer s, or in no orbital, as between the atoms. Most metals' empty p shells aren't projected on, so their neighbours' counts and shares take in part of that weight.", "These states are calculated without spin–orbit coupling, which would split Hf 5d and Sn 5p."], "structure": {"cell": {"a": 3.333, "c": 28.289}, "sites": [["Mg", "3a", 0, 0, 0], ["Hf", "3b", 0, 0, 0.5], ["Sn", "6c", 0, 0, 0.2503]], "relaxed_in": "r²SCAN", "starting_structure": "a calculated one from the Alexandria database"}, "values": {"filled_shells": {"Hf 5d": {"electrons_per_atom": 3.1, "centre_eV": -2.01, "lower_mark_eV": -5.9, "upper_mark_eV": -0.5}, "Sn 5s": {"electrons_per_atom": 1.5, "centre_eV": -7.52, "lower_mark_eV": -10.3, "upper_mark_eV": -2.8}, "Sn 5p": {"electrons_per_atom": 3.0, "centre_eV": -3.33, "lower_mark_eV": -7.5, "upper_mark_eV": -1.1}}, "states_at_the_fermi_level_per_eV_per_atom": 0.36, "mean_states_per_eV_per_atom_in_ranges_from_the_fermi_level": {"−1.5 to 0 eV": 0.48, "−0.3 to 0 eV": 0.34, "0 to 0.3 eV": 0.38, "0 to 1.5 eV": 0.65}, "shares_at_the_fermi_level_percent": {"Hf 5d": 48, "Sn 5p": 33, "Sn 5s": 4, "the rest": 15}, "states_at_the_fermi_level_per_eV_per_atom_of_its_element": {"Hf 5d": 0.69, "Sn 5s": 0.03, "Sn 5p": 0.24}}, "ground_state": {"method": "r²SCAN", "program": "our DFT code", "energy_above_hull_meV_per_atom": 143, "magnetic_order": "none"}, "notes_on_the_results": {"notes": ["Within 1.5 eV of the Fermi level the density of states, per eV and atom and averaged over about 0.1 eV, is highest (0.92) at +1.40 eV. Within 1.5 eV of the Fermi level it is lowest (0.31) at −0.35 eV."]}, "run_times": {"this_property": ["Our DFT code, r²SCAN single point with density of states (4 atoms, 12×12×12 k-mesh, 23×23×23 k-mesh for the density of states): 31 s on 16 vCPUs (Intel Xeon)."]}}